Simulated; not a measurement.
{"defect": "a vacancy of O", "passivant": "H", "place": "5.6 Å into the amorphous SiO₂ from interface 2, amorphous InGaZnO₄ over amorphous SiO₂", "stack": "amorphous SiO₂ on amorphous InGaZnO₄", "series": ["the passivants of one O vacancy (at O96, a vacancy of O) in a stack of amorphous SiO₂ on amorphous InGaZnO₄, by the passivant", "H at the O vacancy of amorphous SiO₂ in a stack of amorphous SiO₂ on amorphous InGaZnO₄, by its depth at interface 2, amorphous InGaZnO₄ over amorphous SiO₂"], "model": "The clean cell has 245 atoms and is 11.0 × 11.0 Å in the plane. It repeats 14 Å of amorphous InGaZnO₄ and 12 Å of amorphous SiO₂, with no vacuum. The periodic stack has 14 Å of amorphous InGaZnO₄ and 12 Å of amorphous SiO₂, with two abrupt interfaces and no hydrogen. Both glasses were melted and quenched together, with walls to keep their cations from mixing, on the learned potential NEP89, and then annealed on the learned potential PET-MAD, while a restraint kept the layers from polarising along the normal. This one was chosen from 8 that r²SCAN relaxed, by their energies, gaps, built-in fields and odd coordinations. r²SCAN aged it by keeping whichever of 644 local disturbances lowered it, and relaxed its atoms and its period at a fixed area. The disorder of so small a cell leaves a built-in field of about 0.6 V/nm in the amorphous SiO₂, in r²SCAN. It is one model of many possible local structures.", "method": "Plane-wave PAW DFT in our DFT code, with waves that fade out about a cutoff of 510 eV and end at 561, the one k-point (¼, ¼, ¼) and 0.01 eV of Gaussian smearing. The meta-GGA r²SCAN and the screened hybrid HSE06 each relaxed all the atoms, at a fixed lattice. The learned potential PET-MAD, which knows no charge, relaxed 48 starts of the bare defect and 50 with the passivant, and proposed their forms. Rough neutral single points, and then the relaxed states' orbitals, suggested which charges could be stable with the Fermi level between about -0.8 and 4.2 eV on HSE06's scale below. No charge past ±4 was tried, nor past ±2 in a cell that differs from the clean one only by an O atom or an added H. r²SCAN relaxed the likeliest forms, and any that were built by rule, with the charge +2, +1 or 0 when bare and +3, +2, +1, 0, −1 or −2 with the passivant. In each charge that the bare defect or the passivated one held, it also relaxed any new form among the lowest two that another learned potential found from those forms and 32 or more distortions. For the bare and the passivated defect that search had two rounds, whose starts and forms are counted together, repeats included. The second had more and other distortions, and handed up to twice as many forms to r²SCAN. In the end, in the model of the images, one Gaussian and its dipole were replaced, unless that gave a lower energy, by three Gaussian charges of either sign, at the defect's centre and 4 Å above and below it, which add up to its own and are fitted to the far atoms' potential. The forms were then ranked again. HSE06 relaxed the lowest of them, and further starts. Each charge's lowest state was then solved again with a free spin and a search for lower electronic states. A charge counts only if it stays at the defect, and its periodic images are removed by this study's own solution of Komsa and Pasquarello's model for layered dielectrics. The single points are only of the charges that HSE06 holds. So small a cell can't show a shallow level. A layer's band edges are calculated apart, in the same functional on a k-mesh, and lined up by the potential at its inner atoms. They are the bulk material's, and lack a thin layer's confinement, though a monolayer's are those of the lone sheet. A crystal's have r²SCAN's shift from spin–orbit coupling, which nothing else has, and a glass's lie in the tails of its bands. No energy has vibrations or temperature.", "known_errors": "Against 10 measured activation energies of H₂'s reaction with dangling bonds and of the H's loss, with zero-point terms, HSE06 was 0.35 eV off on average (16% of their size). That missed our marks, but beat predicting no change between like cases. The others' mean misses were: HISS 0.36 eV (17%), r²SCAN 0.39 eV (18%). At the Si and Ge of a channel, its barriers counted from H₂ in the gas were on average 0.33 eV too low (21%), and its energies to free an H atom 0.48 eV too high (18%). Some of the measured barriers count from H₂ dissolved in the oxide, which could move that first error by 0.1 eV (6%) either way. Those are all in Si, SiGe, SiC or SiO₂, and no other material's, passivant's or step's energy was checked. r²SCAN's anharmonic X–H stretches were on average 2.6% from 12 measured ones, some of them on free surfaces. That failed our check, as it did no better between like cases than predicting no change. Against 10 measured levels of dangling bonds at Si and SiC under SiO₂, HSE06 was 0.58 eV off on average (28% of the gap). That failed our check, as it did no better between like cases than predicting no change. On Si its +1/0 levels were on average 0.31 eV too low (28%), and its 0/−1 levels 0.13 eV too high (12%). On SiC those of a C adatom over a second-layer C, which may not be the measured centre, were 2.01 eV too high (62%). Against 46 measured levels of main-group defects in bulk crystals, placed in the middle of such stacks' channels, HSE06 gave a value for 43, and was 0.13 eV off on average (7% of the gap). That missed our marks, but beat predicting no change between like cases. Against 24 measured levels of transition metals placed likewise, HSE06 was 0.18 eV off on average (13% of the gap). That passed our check. Against 9 measured levels in insulators, which are less surely assigned, HSE06 gave a value for 7, and was 0.54 eV off on average (8% of the insulator's calculated gap), mostly too low. That missed our marks, but beat predicting no change between like cases. Against 36 measured valence offsets at insulators, HSE06 was 0.73 eV off on average (36% of their size), mostly too low. That missed our marks, but beat predicting no change between like cases. HSE06's isotropic hyperfine couplings were a median of 22% from 9 measured ones. That missed our marks, but beat predicting no change between like cases. This stack's HSE06 barrier for holes from amorphous InGaZnO₄ into amorphous SiO₂, as a mean over its interfaces, is 0.81 eV (51%) under one laboratory's measurement. A 4×4 k-mesh moved r²SCAN's formation energies of seven defects by up to 0.03 eV (about 1%) in a stack on Si that is 12 Å wide, and a Si vacancy's by 0.18 eV (about 5%) in one of 11 Å. The search for forms had one round unless the method says two, and it can miss a lower one, above all in a glass. After one round, a harder search put some charge over 0.1 eV lower in r²SCAN in 18 of 70 random defects, by 0.55 eV on average (19% of those formation energies) and up to 1.3. After two, a third round did so in 8 of 50 others, by 0.47 eV on average (23% of those formation energies) and up to 1.0. A state with fewer than two unpaired electrons had our DFT code's light search for lower electronic states, and its standard one lowered none of 180 such states. In 139 defects, VASP's r²SCAN levels on the same structures differed by 0.02 eV on average (0.8% of the first layer's HSE06 gap). In 73 cases drawn at random, a wider search from another seed found a passivated form over 0.1 eV lower in r²SCAN for 21, by up to 3.44 eV (74% of its binding energy). In 69 cases, VASP's r²SCAN binding energy on the same structures differed by 0.03 eV on average (0.5%).", "notes": ["In HSE06's charge +3 the passivant has left the vacancy's neighbours, and bonds only to O112. That charge's energies and levels are those of the open vacancy with the passivant beside it.", "In HSE06's charge +2 the passivant has left the vacancy's neighbours, and bonds only to O112. That charge's energies and levels are those of the open vacancy with the passivant beside it.", "The lone interstitial: In HSE06's charge +1 it brings the new bond O93–H246.", "At a level outside the gap of amorphous InGaZnO₄, one of the two charges would in time give its carrier to those bands. It stays at the defect here, since this thin cell's gap is wider or its own atoms hold it.", "Bare: The defect may have further levels in its own layer's wider gap, since a charge whose orbital lies in the bands of amorphous InGaZnO₄ can't be kept on it here.", "With the passivant: The defect may have further levels in its own layer's wider gap, since a charge whose orbital lies in the bands of amorphous InGaZnO₄ can't be kept on it here.", "With the passivant: In charge +2 it lies 5.8 Å into the amorphous SiO₂ from interface 1, amorphous InGaZnO₄ under amorphous SiO₂."], "conventions": "Edges, levels and orbitals count from each functional's own valence edge of amorphous InGaZnO₄, where that layer comes nearest to the bare defect, though a lone interstitial inside that layer counts from the edge at its own place. A built-in field makes that edge vary with depth, which moves any energy that changes the charge. A binding energy is what it takes to remove the passivant, and a reaction energy is negative where passivation gives energy off. An energy at an edge or at mid-gap has the Fermi level there in amorphous InGaZnO₄, and each defect in its lowest held charge. Atoms keep their numbers in the clean stack, added ones follow those, and z runs across the layers. Each near atom is at its periodic image nearest the defect, so a bond may cross the cell's edge. An IAO charge is an atom's charge in our DFT code's intrinsic atomic orbitals.", "band_edges_eV": {"HSE06": {"amorphous InGaZnO₄": {"valence": 0.0, "conduction": 2.62}, "amorphous SiO₂": {"valence": -0.78, "conduction": 6.69}}, "HISS": {"amorphous InGaZnO₄": {"valence": 0.0, "conduction": 3.55}, "amorphous SiO₂": {"valence": -0.92, "conduction": 7.62}}, "TASK": {"amorphous InGaZnO₄": {"valence": 0.0, "conduction": 2.47}, "amorphous SiO₂": {"valence": -0.99, "conduction": 7.51}}, "r²SCAN": {"amorphous InGaZnO₄": {"valence": 0.0, "conduction": 1.51}, "amorphous SiO₂": {"valence": -0.78, "conduction": 5.59}}}, "binding_energy_eV": {"against a free H atom": {"with both in charge +2": {"HSE06": 1.42, "HISS": 1.33, "r²SCAN": 1.53}, "with both in charge +1": {"HSE06": 3.95, "HISS": 4.06, "r²SCAN": 3.97}, "with both in charge 0": {"HSE06": 0.84, "HISS": 0.91, "r²SCAN": 1.04}, "at the valence edge": {"HSE06": 3.03, "HISS": 3.53, "r²SCAN": 2.19}, "at mid-gap": {"HSE06": 1.73, "HISS": 1.75, "r²SCAN": 2.35}, "at the conduction edge": {"HSE06": 1.91, "HISS": 1.63, "r²SCAN": 2.31}}, "against interstitial H, as found at one place 4.1 Å into the amorphous SiO₂": {"at the valence edge, where HSE06 gives that the charge +1": {"HSE06": -1.64, "r²SCAN": -1.61}, "at mid-gap, where HSE06 gives that the charge +1": {"HSE06": -1.63, "r²SCAN": -0.69}, "at the conduction edge, where HSE06 gives that the charge +1": {"HSE06": -0.13, "r²SCAN": 0.01}}}, "reaction_energy_at_mid-gap_eV": {"exchanging atoms with H₂ molecules": {"HSE06": 0.54, "HISS": 0.51, "r²SCAN": -0.02}}, "effect on the gap of amorphous InGaZnO₄": {"bare, it has a deep level in the gap; with the passivant, it has a deep level in the gap, but in charge +3 the passivant has left the vacancy": ["HSE06", "HISS", "TASK", "r²SCAN"]}, "lowest_held_charges_as_the_Fermi_level_rises_through_that_gap": {"bare": {"HSE06": ["+2", "0"], "HISS": ["+2", "0"], "TASK": ["+2", "0"], "r²SCAN": ["+2", "0"]}, "passivated": {"HSE06": ["+3", "+1"], "HISS": ["+3", "+1"], "TASK": ["+3", "+1"], "r²SCAN": ["+3", "+1"]}}, "charge_transition_levels_eV": {"bare": {"+2/+1, which are never the lowest together in HSE06": {"HSE06": 3.54, "HISS": 4.32, "TASK": 2.41, "r²SCAN": 2.37}, "+2/0": {"HSE06": 2.06, "HISS": 2.72, "TASK": 1.17, "r²SCAN": 1.11}, "+1/0, which are never the lowest together in HSE06": {"HSE06": 0.58, "HISS": 1.13, "TASK": -0.08, "r²SCAN": -0.15}}, "passivated": {"+3/+2, which are never the lowest together in HSE06": {"HSE06": 1.61, "HISS": 2.2, "TASK": 0.76, "r²SCAN": 0.66}, "+3/+1": {"HSE06": 1.31, "HISS": 1.9, "TASK": 0.19, "r²SCAN": 0.3}, "+2/+1, which are never the lowest together in HSE06": {"HSE06": 1.0, "HISS": 1.59, "TASK": -0.38, "r²SCAN": -0.07}, "+1/0": {"HSE06": 3.7, "HISS": 4.27, "TASK": 2.87, "r²SCAN": 2.77}}}, "agreement_of_the_functionals": {"spread_of_the_binding_energy_at_mid-gap": "0.62 eV, or 36% of HSE06's binding energy", "all_give_the_reaction_with_the_elements_one_sign": false}, "bare_at_mid-gap_in_HSE06": [{"charge": "+2", "net_spin_moment_mu_B": 0, "atoms": [{"atom": "Si173", "bonds_angstrom": {"O77": 1.604, "O126": 1.607, "O84": 1.618, "O120": 1.633}, "bond_angles_degrees": [103.8, 105.8, 107.3, 108.2, 114.6, 117.4], "iao_charge": 1.82, "iao_charge_in_the_clean_stack": 1.84}, {"atom": "Si146", "bonds_angstrom": {"O193": 1.536, "O197": 1.54, "O236": 1.568}, "bond_angles_degrees": [118.0, 120.1, 121.8], "iao_charge": 1.95, "iao_charge_in_the_clean_stack": 1.86}, {"atom": "Ga6", "bonds_angstrom": {"O201": 1.887, "O115": 1.916, "O198": 1.926, "O204": 2.01, "O213": 2.048}, "iao_charge": 1.11, "iao_charge_in_the_clean_stack": 1.11}, {"atom": "O81", "bonds_angstrom": {"Si156": 1.609, "In23": 2.037}, "bond_angles_degrees": [114.0], "iao_charge": -0.91, "iao_charge_in_the_clean_stack": -0.86}, {"atom": "In21", "bonds_angstrom": {"O75": 1.992, "O228": 2.048, "O138": 2.073, "O199": 2.099}, "bond_angles_degrees": [86.3, 91.0, 103.3, 108.0, 114.8, 140.7], "iao_charge": 1.32, "iao_charge_in_the_clean_stack": 1.28}, {"atom": "O71", "bonds_angstrom": {"Si160": 1.64, "Si154": 1.653}, "bond_angles_degrees": [115.8], "iao_charge": -0.93, "iao_charge_in_the_clean_stack": -1.02}, {"atom": "Zn42", "bonds_angstrom": {"O75": 1.904, "O95": 1.953, "O198": 2.006, "O204": 2.062}, "bond_angles_degrees": [86.2, 94.5, 99.1, 114.5, 118.8, 125.7], "iao_charge": 1.53, "iao_charge_in_the_clean_stack": 1.53}, {"atom": "O120", "bonds_angstrom": {"Si173": 1.633, "Si145": 1.637}, "bond_angles_degrees": [121.9], "iao_charge": -0.93, "iao_charge_in_the_clean_stack": -0.92}], "distances_across_the_defect_angstrom": {"Si173–Si146": 4.16}, "new_bonds_angstrom": {"Ga6–O213": 2.05, "Zn42–O204": 2.06, "Zn55–O189": 2.24, "O71–Si160": 1.64, "O120–Si173": 1.63}, "broken_bonds_angstrom": {"Ga6–O81": 2.86, "In21–O71": 2.86, "Zn42–O71": 3.22, "O120–Si160": 2.98}, "largest_move_of_a_host_atom_angstrom": {"within 5 Å": 1.42, "beyond": 0.87}, "localised_orbitals": [{"eV": 4.44, "spin": "both", "filling": 0.0, "share_on_the_near_atoms": 0.47, "largest_shares": {"Si146": 0.23, "O236": 0.07, "O197": 0.06, "O193": 0.06}}], "included_correction_for_periodic_images_eV": 0.75}], "passivated_in_HSE06": [{"charge": "+3", "net_spin_moment_mu_B": 0, "atoms": [{"atom": "H246", "bonds_angstrom": {"O112": 0.995}, "iao_charge": 0.42}, {"atom": "Si173", "bonds_angstrom": {"O126": 1.599, "O77": 1.607, "O120": 1.621, "O84": 1.653}, "bond_angles_degrees": [103.0, 104.3, 107.1, 107.6, 116.6, 118.9], "iao_charge": 1.81, "iao_charge_in_the_clean_stack": 1.84}, {"atom": "Si146", "bonds_angstrom": {"O193": 1.531, "O197": 1.553, "O236": 1.559}, "bond_angles_degrees": [118.3, 120.7, 121.0], "iao_charge": 1.96, "iao_charge_in_the_clean_stack": 1.86}, {"atom": "Ga6", "bonds_angstrom": {"O201": 1.885, "O115": 1.921, "O198": 1.94, "O204": 2.01, "O213": 2.039}, "iao_charge": 1.11, "iao_charge_in_the_clean_stack": 1.11}, {"atom": "O81", "bonds_angstrom": {"Si156": 1.608, "In23": 2.036}, "bond_angles_degrees": [114.4], "iao_charge": -0.91, "iao_charge_in_the_clean_stack": -0.86}, {"atom": "In21", "bonds_angstrom": {"O75": 1.986, "O228": 2.043, "O138": 2.071, "O199": 2.097}, "bond_angles_degrees": [87.0, 91.4, 103.4, 110.3, 115.2, 139.4], "iao_charge": 1.32, "iao_charge_in_the_clean_stack": 1.28}, {"atom": "O71", "bonds_angstrom": {"Si160": 1.635, "Si154": 1.65}, "bond_angles_degrees": [117.2], "iao_charge": -0.93, "iao_charge_in_the_clean_stack": -1.02}, {"atom": "Zn42", "bonds_angstrom": {"O75": 1.904, "O95": 1.951, "O198": 2.004, "O204": 2.057}, "bond_angles_degrees": [87.0, 94.7, 98.8, 114.4, 118.7, 125.7], "iao_charge": 1.53, "iao_charge_in_the_clean_stack": 1.53}], "distances_across_the_defect_angstrom": {"Si173–Si146": 4.2}, "new_bonds_angstrom": {"Ga6–O213": 2.04, "Zn42–O204": 2.06, "O71–Si160": 1.63, "O112–H246": 0.99, "O120–Si173": 1.62}, "broken_bonds_angstrom": {"Ga6–O81": 2.87, "In21–O71": 2.92, "Zn42–O71": 3.3, "O120–Si160": 3.0}, "largest_move_of_a_host_atom_angstrom": {"within 5 Å": 1.42, "beyond": 0.87}, "localised_orbitals": [{"eV": 3.48, "spin": "both", "filling": 0.0, "share_on_the_near_atoms": 0.79, "largest_shares": {"Si146": 0.39, "O236": 0.11, "O197": 0.1, "O193": 0.09}}, {"eV": 4.32, "spin": "both", "filling": 0.0, "share_on_the_near_atoms": 0.92, "largest_shares": {"Si146": 0.49, "O193": 0.11, "O197": 0.11, "O236": 0.11}}], "included_correction_for_periodic_images_eV": 2.1}, {"charge": "+2", "net_spin_moment_mu_B": 1, "atoms": [{"atom": "H246", "bonds_angstrom": {"O112": 0.991}, "iao_charge": 0.43}, {"atom": "Si173", "bonds_angstrom": {"O77": 1.6, "O126": 1.6, "O120": 1.631, "O84": 1.648}, "bond_angles_degrees": [103.4, 104.8, 106.9, 108.6, 116.6, 117.0], "iao_charge": 1.83, "iao_charge_in_the_clean_stack": 1.84}, {"atom": "Si146", "bonds_angstrom": {"O193": 1.607, "O236": 1.641, "O197": 1.641}, "bond_angles_degrees": [104.8, 108.9, 110.0], "iao_charge": 1.43, "iao_charge_in_the_clean_stack": 1.86}, {"atom": "Ga6", "bonds_angstrom": {"O201": 1.893, "O115": 1.922, "O198": 1.93, "O204": 2.012, "O213": 2.043}, "iao_charge": 1.11, "iao_charge_in_the_clean_stack": 1.11}, {"atom": "O81", "bonds_angstrom": {"Si156": 1.611, "In23": 2.037}, "bond_angles_degrees": [113.7], "iao_charge": -0.91, "iao_charge_in_the_clean_stack": -0.86}, {"atom": "In21", "bonds_angstrom": {"O75": 2.004, "O228": 2.058, "O138": 2.069, "O199": 2.109}, "bond_angles_degrees": [86.5, 90.3, 101.4, 106.8, 111.6, 146.4], "iao_charge": 1.32, "iao_charge_in_the_clean_stack": 1.28}, {"atom": "O71", "bonds_angstrom": {"Si160": 1.636, "Si154": 1.656}, "bond_angles_degrees": [116.7], "iao_charge": -0.94, "iao_charge_in_the_clean_stack": -1.02}, {"atom": "Zn42", "bonds_angstrom": {"O75": 1.904, "O95": 1.959, "O198": 2.009, "O204": 2.074}, "bond_angles_degrees": [86.0, 93.4, 99.8, 113.6, 119.7, 125.7], "iao_charge": 1.53, "iao_charge_in_the_clean_stack": 1.53}], "distances_across_the_defect_angstrom": {"Si173–Si146": 4.69}, "new_bonds_angstrom": {"Ga6–O213": 2.04, "Zn42–O204": 2.07, "O71–Si160": 1.64, "O112–H246": 0.99, "O120–Si173": 1.63}, "broken_bonds_angstrom": {"Ga6–O81": 2.83, "In21–O71": 2.87, "Zn42–O71": 3.23, "O120–Si160": 2.99}, "largest_move_of_a_host_atom_angstrom": {"within 5 Å": 1.4, "beyond": 0.83}, "hirshfeld_spins": {"Si146": 0.7}, "hyperfine_couplings_MHz": [{"atom": "Si146", "isotope": "Si-29", "isotropic": -1283.2, "principal_values": [-1400.4, -1224.8, -1224.5]}, {"atom": "O236", "isotope": "O-17", "isotropic": -99.7, "principal_values": [-118.8, -90.7, -89.6]}, {"atom": "O197", "isotope": "O-17", "isotropic": -83.1, "principal_values": [-101.4, -74.5, -73.3]}, {"atom": "O193", "isotope": "O-17", "isotropic": -64.1, "principal_values": [-86.4, -53.6, -52.4]}], "localised_orbitals": [{"eV": 0.86, "spin": "up", "filling": 1.0, "share_on_the_near_atoms": 0.94, "largest_shares": {"Si146": 0.64}}, {"eV": 4.26, "spin": "down", "filling": 0.0, "share_on_the_near_atoms": 0.44, "largest_shares": {"Si146": 0.29, "O236": 0.04}}, {"eV": 4.36, "spin": "down", "filling": 0.0, "share_on_the_near_atoms": 0.41, "largest_shares": {"Si146": 0.28}}], "included_correction_for_periodic_images_eV": 0.92}, {"charge": "+1", "net_spin_moment_mu_B": 0, "atoms": [{"atom": "H246", "bonds_angstrom": {"Si173": 1.564, "Si146": 1.653}, "bond_angles_degrees": [135.4], "iao_charge": -0.23}, {"atom": "Si173", "bonds_angstrom": {"H246": 1.564, "O77": 1.573, "O126": 1.58, "O84": 1.589}, "bond_angles_degrees": [98.9, 103.1, 107.2, 109.7, 114.7, 120.9], "iao_charge": 1.74, "iao_charge_in_the_clean_stack": 1.84}, {"atom": "Si146", "bonds_angstrom": {"O193": 1.563, "O197": 1.57, "O236": 1.592, "H246": 1.653}, "bond_angles_degrees": [96.9, 97.1, 108.1, 115.5, 116.5, 117.8], "iao_charge": 1.81, "iao_charge_in_the_clean_stack": 1.86}], "distances_across_the_defect_angstrom": {"Si173–Si146": 2.98}, "new_bonds_angstrom": {"Si146–H246": 1.65, "Si173–H246": 1.56}, "largest_move_of_a_host_atom_angstrom": {"within 5 Å": 0.35, "beyond": 0.21}, "localised_orbitals": [{"eV": 5.4, "spin": "both", "filling": 0.0, "share_on_the_near_atoms": 0.59, "largest_shares": {"H246": 0.17, "Si146": 0.12, "Si173": 0.1, "O236": 0.04}}], "included_correction_for_periodic_images_eV": 0.22, "near_atoms_angstrom": {"H246": [-0.07, 0.16, 0.01], "Si173": [1.16, 1.09, 0.3], "Si146": [-1.29, 0.14, -1.1], "O193": [-1.27, -1.4, -1.36], "O84": [2.3, 0.19, -0.33], "O236": [-2.45, 0.65, -0.13], "O93": [-1.43, -0.11, 2.12], "O126": [1.25, 1.28, 1.86], "O77": [0.74, 2.45, -0.37], "O197": [-0.88, 1.06, -2.3], "Si166": [-2.8, 0.43, 1.46], "Si168": [-0.6, -2.85, -1.75], "O240": [-0.31, -3.55, -0.34], "O76": [0.72, -2.66, -2.59], "Si161": [0.06, 2.04, -3.24], "O112": [1.56, 1.48, -3.21], "Si154": [-1.07, -0.08, 3.72], "Si142": [3.94, 0.22, -0.16], "Si159": [0.57, 3.88, -1.14]}}, {"charge": "0", "net_spin_moment_mu_B": 1, "atoms": [{"atom": "H246", "bonds_angstrom": {"Si173": 1.442}, "iao_charge": -0.16}, {"atom": "Si173", "bonds_angstrom": {"H246": 1.442, "O77": 1.608, "O126": 1.617, "O84": 1.618}, "bond_angles_degrees": [104.0, 106.1, 110.1, 110.8, 112.2, 113.7], "iao_charge": 1.57, "iao_charge_in_the_clean_stack": 1.84}, {"atom": "Si146", "bonds_angstrom": {"O193": 1.622, "O197": 1.624, "O236": 1.649}, "bond_angles_degrees": [107.6, 108.1, 111.0], "iao_charge": 1.4, "iao_charge_in_the_clean_stack": 1.86}], "distances_across_the_defect_angstrom": {"Si173–Si146": 3.76}, "new_bonds_angstrom": {"Si173–H246": 1.44}, "largest_move_of_a_host_atom_angstrom": {"within 5 Å": 0.94, "beyond": 0.16}, "hirshfeld_spins": {"Si146": 0.7}, "hyperfine_couplings_MHz": [{"atom": "Si146", "isotope": "Si-29", "isotropic": -1271.0, "principal_values": [-1385.9, -1213.7, -1213.6]}, {"atom": "O236", "isotope": "O-17", "isotropic": -100.6, "principal_values": [-119.4, -91.7, -90.6]}, {"atom": "O197", "isotope": "O-17", "isotropic": -88.8, "principal_values": [-108.8, -79.5, -78.1]}, {"atom": "O193", "isotope": "O-17", "isotropic": -69.9, "principal_values": [-91.4, -59.7, -58.6]}], "localised_orbitals": [{"eV": 2.09, "spin": "up", "filling": 1.0, "share_on_the_near_atoms": 0.94, "largest_shares": {"Si146": 0.63}}, {"eV": 5.53, "spin": "down", "filling": 0.0, "share_on_the_near_atoms": 0.71, "largest_shares": {"Si146": 0.48}}], "included_correction_for_periodic_images_eV": 0.0}], "hydrogen's_vibrations_in_r²SCAN": {"charge": "+1", "harmonic_modes_of_its_H_with_all_other_atoms_held_per_cm": [837, 1133, 2061], "their_zero_point_energy_eV": {"H": 0.25, "D": 0.177}}, "higher_forms_with_the_passivant": {"charge +3": {"r²SCAN": [{"eV_higher": 0.08, "net_spin_moment_mu_B": 0, "new_bonds_angstrom": {"Zn42–O204": 2.04, "Zn55–O189": 2.2, "O71–Si160": 1.62, "O120–Si173": 1.61, "O126–H246": 1.01}, "broken_bonds_angstrom": {"Ga6–O81": 2.74, "In21–O71": 2.93, "Zn42–O71": 3.19, "O120–Si160": 2.94}}, {"eV_higher": 0.26, "net_spin_moment_mu_B": 0, "new_bonds_angstrom": {"Ga6–O213": 2.04, "Zn42–O204": 2.05, "O71–Si160": 1.63, "O84–H246": 1.0, "O120–Si173": 1.6}, "broken_bonds_angstrom": {"Ga6–O81": 2.87, "In21–O71": 2.88, "Zn42–O71": 3.31, "O120–Si160": 3.05}}, {"eV_higher": 1.18, "net_spin_moment_mu_B": 0, "new_bonds_angstrom": {"Ga6–O213": 2.04, "Zn42–O204": 2.04, "O71–Si160": 1.65, "O120–Si173": 1.63, "O193–H246": 0.99}, "broken_bonds_angstrom": {"Ga6–O81": 2.9, "In21–O71": 2.84, "Zn42–O71": 3.29, "O120–Si160": 2.98}}, {"eV_higher": 1.46, "net_spin_moment_mu_B": 0, "new_bonds_angstrom": {"Ga6–O213": 2.04, "Zn42–O204": 2.04, "Zn55–O189": 2.21, "O71–Si160": 1.65, "O120–Si173": 1.63, "O236–H246": 0.98}, "broken_bonds_angstrom": {"Ga6–O81": 2.86, "In21–O71": 2.85, "Zn42–O71": 3.32, "O120–Si160": 2.95}}]}, "charge +1": {"r²SCAN": [{"eV_higher": 0.17, "net_spin_moment_mu_B": 0, "new_bonds_angstrom": {"O139–Si173": 1.8, "Si146–H246": 1.46}}, {"eV_higher": 0.38, "net_spin_moment_mu_B": 0, "new_bonds_angstrom": {"Si146–Si173": 2.36, "O197–H246": 0.98}}, {"eV_higher": 0.41, "net_spin_moment_mu_B": 0, "new_bonds_angstrom": {"O126–H246": 1.03, "Si146–Si173": 2.35}}, {"eV_higher": 0.62, "net_spin_moment_mu_B": 0, "new_bonds_angstrom": {"Si146–Si173": 2.34, "O236–H246": 0.97}}, {"eV_higher": 2.56, "net_spin_moment_mu_B": 0, "new_bonds_angstrom": {"Ga6–O213": 2.05, "Zn42–O204": 2.07, "O71–Si160": 1.64, "O112–H246": 0.99, "O120–Si173": 1.64}, "broken_bonds_angstrom": {"Ga6–O81": 2.84, "In21–O71": 2.81, "Zn42–O71": 3.23, "O120–Si160": 2.99}}]}, "charge 0": {"r²SCAN": [{"eV_higher": 0.82, "net_spin_moment_mu_B": 1, "new_bonds_angstrom": {"Si146–H246": 1.46}}]}}, "charges_tried_and_not_held_with_the_passivant": {"r²SCAN": {"−1": "an electron lay in the stack's own empty states, wholly or in part", "−2": "an electron lay in the stack's own empty states, wholly or in part"}}, "run_times": ["r²SCAN relaxation in our DFT code, 45 runs (244 to 246 atoms): 91 to 1,084 s each on 16 vCPUs (AMD EPYC, Intel Xeon).", "search of the defect's forms with the learned potential PET-MAD, 6 runs (244 to 246 atoms): 183 to 769 s each on 16 vCPUs (AMD EPYC, Intel Xeon).", "r²SCAN single point with a search for lower states in our DFT code, 8 runs (244 to 246 atoms): 114 to 250 s each on 16 vCPUs (AMD EPYC).", "r²SCAN rough single points on the proposed forms in our DFT code, 10 runs (244 to 246 atoms): 75 to 154 s each on 16 vCPUs (AMD EPYC).", "relaxations with a learned potential, and not DFT, 18 runs (244 to 246 atoms): 6 to 14 s each on one shared H100.", "HSE06 relaxation in our DFT code, 2 runs (244 to 245 atoms): 15 to 22 s each on one H200.", "HSE06 single point with a search for lower states in our DFT code, 7 runs (244 to 246 atoms): 33 to 51 s each on one H200.", "HSE06 relaxation in our DFT code, 5 runs (244 to 246 atoms): 344 to 739 s each on 16 vCPUs (AMD EPYC, Intel Xeon).", "r²SCAN relaxation in our DFT code, 32 runs (245 atoms): 11 to 32 s each on one H100.", "r²SCAN single point with a search for lower states in our DFT code, 5 runs (245 atoms): 13 to 28 s each on one H100.", "HSE06 relaxation in our DFT code, 5 runs (245 atoms): 16 to 31 s each on one H100.", "HSE06 single point with a search for lower states in our DFT code, 4 runs (245 atoms): 36 to 40 s each on one H100.", "HISS single point with a search for lower states in our DFT code, 3 runs (244 to 245 atoms): 53 to 61 s each on one H200.", "HISS single point with a search for lower states in our DFT code, 5 runs (244 to 245 atoms): 51 to 67 s each on one H100.", "TASK single point with a search for lower states in our DFT code, 4 runs (244 to 245 atoms): 119 to 209 s each on 16 vCPUs (AMD EPYC).", "TASK single point with a search for lower states in our DFT code, 4 runs (245 atoms): 12 to 16 s each on one H100.", "r²SCAN displacements of hydrogen in our DFT code (245 atoms): 386 s on 16 vCPUs (AMD EPYC 9755)."]}